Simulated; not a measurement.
{"formula": "C4H5ON2I", "space_group": "P-1", "property": "Seebeck coefficient against doping and temperature", "of": {"carriers": "electrons"}, "method": {"name": "Boltzmann equation at a constant relaxation time, on HSE06's bands with spin–orbit coupling, as our own script fitted them to its levels and r²SCAN's", "program": "The DFT code and BoltzTraP2 26.3.1", "known_error": "In our only tests with gaps over 1 eV in r²SCAN, on three oxides and TiCoSb, whose gaps reach 2.2 eV, it fell short of all 14 measured coefficients, typically by a third."}, "notes": ["BoltzTraP2 interpolated the bands from 367 k-points that symmetry leaves distinct, and misses further points near the edges by about 1 meV.", "Each mass is that of one parabolic band with as many electrons and the same conductivity or Seebeck coefficient.", "While one sign of carrier conducts, the coefficient depends on how the relaxation time changes with energy, and not on its length. The second set of values has scattering in proportion to the density of states, which in doped crystals missed measurements by more, nearly always falling short, and sometimes had the wrong sign.", "The highest power factor is sought among the dopings of 10¹⁷ to 10²¹ per cm³ that give the coefficient the carriers' own sign, and leave the Fermi level within 0.5 eV of the gap.", "Doping only moves the Fermi level in the static crystal's bands, which is crude at 10²¹ per cm³. Phonon drag and polarons are left out, and whether the crystal can be so doped or so heated isn't calculated.", "The remaining notes are on the crystal's structure and ground state.", "In a crystal of molecules, the gap in r²SCAN+rVV10 was typically 35 to 45% narrower than by G₀W₀ in our tests."], "caution": "Some of these results are doubtful; see the notes after them.", "values": {"net_doping_per_cm3": [1e+18, 1e+19, 1e+20, 1e+21], "seebeck_coefficient_microvolt_per_K": {"300 K": [-654, -456, -261, -87], "600 K": [-724, -526, -328, -135], "900 K": [-758, -559, -361, -164]}, "seebeck_coefficient_with_scattering_by_density_of_states_microvolt_per_K": {"300 K": [-610, -413, -222, -84], "600 K": [-704, -506, -310, -128], "900 K": [-741, -543, -345, -149]}, "seebeck_coefficient_by_axis_microvolt_per_K": {"best conducting": {"300 K": [-657, -459, -265, -90], "600 K": [-727, -528, -330, -136], "900 K": [-758, -559, -361, -162]}, "second": {"300 K": [-618, -420, -222, -27], "600 K": [-671, -473, -275, -125], "900 K": [-742, -544, -352, -203]}, "third": {"300 K": [-652, -453, -258, -89], "600 K": [-742, -544, -346, -119], "900 K": [-776, -577, -374, -154]}}, "conductivity_over_relaxation_time_1e18_per_ohm_m_s": {"300 K": [0.016, 0.16, 1.6, 14], "600 K": [0.014, 0.14, 1.4, 13], "900 K": [0.013, 0.13, 1.2, 12]}, "conductivity_over_relaxation_time_by_axis_1e18_per_ohm_m_s": {"best conducting": {"300 K": [0.044, 0.44, 4.3, 39], "600 K": [0.039, 0.39, 3.9, 36], "900 K": [0.035, 0.35, 3.4, 32]}, "second": {"300 K": [0.0039, 0.038, 0.36, 1.9], "600 K": [0.0023, 0.023, 0.22, 1.5], "900 K": [0.0017, 0.017, 0.16, 1.5]}, "third": {"300 K": [0.0015, 0.015, 0.15, 1.2], "600 K": [0.0014, 0.014, 0.13, 1.2], "900 K": [0.0013, 0.013, 0.13, 1.1]}}, "fermi_level_above_the_conduction_band_bottom_eV": {"300 K": [-0.14, -0.08, -0.01, 0.09], "600 K": [-0.33, -0.21, -0.08, 0.07], "900 K": [-0.53, -0.35, -0.17, 0.04]}, "conductivity_mass_in_electron_masses": {"300 K": [1.7, 1.7, 1.7, 2.0], "600 K": [2.0, 2.0, 2.0, 2.2], "900 K": [2.2, 2.2, 2.3, 2.4]}, "seebeck_mass_in_electron_masses": {"300 K": [3.5, 3.5, 3.5, 3.1], "600 K": [3.0, 3.0, 3.0, 2.6], "900 K": [2.6, 2.6, 2.6, 2.3]}, "highest_power_factor_over_relaxation_time_1e10_W_per_m_K2_s": {"300 K": 14, "600 K": 25, "900 K": 31}, "doping_at_that_power_factor_per_cm3": {"300 K": 4e+20, "600 K": 6e+20, "900 K": 8e+20}, "seebeck_coefficient_at_that_power_factor_microvolt_per_K": {"300 K": -158, "600 K": -176, "900 K": -183}, "gap_of_these_bands_eV": 4.57}, "structure": {"cell": {"a": 6.316, "b": 7.301, "c": 7.379, "alpha": 96.99, "beta": 98.24, "gamma": 113.7}, "sites": [["C", "2i", 0.0457, 0.1007, 0.2597], ["C", "2i", 0.1229, 0.0949, 0.78], ["C", "2i", 0.2517, 0.0942, 0.3602], ["C", "2i", 0.374, 0.1892, 0.8758], ["H", "2i", 0.3935, 0.1503, 1.0137], ["H", "2i", 0.4019, 0.7766, 0.5079], ["H", "2i", 0.4476, 0.3544, 0.8909], ["H", "2i", 0.4781, 0.1347, 0.7964], ["H", "2i", 0.5029, 0.3806, 0.3823], ["O", "2i", 0.0305, 0.2152, 0.7112], ["N", "2i", 0.2106, 0.9048, 0.3764], ["N", "2i", 0.461, 0.2554, 0.4398], ["I", "2i", 0.0069, 0.3573, 0.2084]], "relaxed_in": "r²SCAN+rVV10", "starting_structure": "a measured one from the Crystallography Open Database"}, "ground_state": {"method": "r²SCAN+rVV10", "program": "dft", "energy_above_hull_meV_per_atom": 380, "magnetic_order": "none"}, "notes_on_the_results": {"notes": ["The bands are r²SCAN's, corrected by a fit to HSE06's own levels at 52 k-points. Near the edges the fit misses a point that is left out of it by about 10 meV, on average.", "The bands have a gap of 4.57 eV, against a gap of 3.67 eV in r²SCAN with spin–orbit coupling.", "Within 0.3 eV of their bottom, the conduction bands have minima at the zone-boundary point k = (−0.5, 0.5, 0.5) (one valley). Here k is in the reciprocal axes of the conventional cell. Valleys with a barrier of under 15 meV between them count as one.", "The values without an axis are for grains of all orientations side by side. In so low a symmetry the axes are the conductivity's principal ones, which are found anew at each doping and temperature. It can conduct under 5% as well along the second and along the third as it does at best, so the coefficient there is of little use.", "The remaining notes are on the crystal's structure and ground state.", "Its volume ends 6% smaller than in the measured structure from which it began. The calculation leaves out thermal and zero-point expansion."]}, "run_times": {"this_property": ["r²SCAN single point (26 atoms, 36 k-points): 13 s on 4 vCPUs (Intel Xeon).", "r²SCAN single point (26 atoms, 140 k-points): 22 s on 16 vCPUs (Intel Xeon).", "r²SCAN single point with band energies, 3 runs (26 atoms, 36 k-points): from 6 s (bands at 73 k-points) to 9 s (bands at 45 k-points) on 16 vCPUs (AMD EPYC), summing to 24 s.", "r²SCAN+SOC single point with band energies, 7 runs (26 atoms, 36 k-points): from 36 s (bands at 10 k-points) to 6.5 min (bands at 100 k-points) on 16 vCPUs, summing to 20 min.", "Gaussian-process model of a hybrid's correction to the bands, 4 runs: 2 to 3 s each on 4 vCPUs (AMD EPYC), summing to 9 s.", "HSE06+SOC single point with band energies, 3 runs (26 atoms, 18 k-points, light settings): from 15 min (bands at 12 k-points) to 26 min (bands at 18 k-points) on 16 vCPUs, summing to 63 min.", "BoltzTraP2, band interpolation and Boltzmann transport (26 atoms, 8 bands, 367 irreducible k-points): 8 s on 4 vCPUs (AMD EPYC).", "BoltzTraP2, band interpolation and search for valleys (26 atoms, 8 bands, 367 irreducible k-points): 5 s on 4 vCPUs (AMD EPYC).", "Together these used 23 vCPU-hours."]}}